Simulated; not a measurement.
{"formula": "BiI3", "space_group": "R-3", "property": "the gap and the moments in a hybrid functional", "method": {"name": "a hybrid functional, starting from the crystal as relaxed in r²SCAN+rVV10", "program": "dft", "settings": {"hybrid": "B3LYP"}, "run_in": "B3LYP", "as_run": ["The DFT code calculated the crystal as relaxed in r²SCAN+rVV10, with no atom moved, in B3LYP, which has 20% exact exchange at every range, with parameters fitted to molecules."], "in_general": "Bands and any moments are made self-consistent in the hybrid from the ground state's magnetic order, with atoms held and without spin–orbit coupling. The less a crystal screens, the more exact exchange it needs. In our tests against 125 nonmagnetic solids' measured gaps, HSE06 was mostly nearer where PBE0 gave under 5 eV, which averaged 0.5 too wide. PBE0 was nearer above. Beyond 6.5 eV both fell short. The DFT code gives the levels and the moments, and our own scripts find the band edges among them.", "caveats": ["Spin–orbit coupling, which is left out, may narrow this gap. In our tests on 266 insulators with bismuth, pooled over methods from PBE and r²SCAN to hybrids and G₀W₀, it took 0.45 eV off the gap in the median, and up to 1.7."]}, "notes": ["The DFT code calculated the crystal as relaxed in r²SCAN+rVV10, with no atom moved, in B3LYP, which has 20% exact exchange at every range, with parameters fitted to molecules."], "structure": {"cell": {"a": 7.55, "c": 20.871}, "sites": [["Bi", "6c", 0, 0, 0.1666], ["I", "18f", 0.0033, 0.3353, 0.9198]], "relaxed_in": "r²SCAN+rVV10", "starting_structure": "a measured one from the Crystallography Open Database"}, "values": {"band_gap_by_B3LYP_in_eV": 3.45}, "notes_on_the_results": {"notes": ["Band gap (B3LYP): 3.45 eV, indirect, from a point near k = (0.09, 0.11, 0.76) to the zone-boundary point k = (0, 0, 1.5). At their nearest, the two edges' k-points lie 0.28 Å⁻¹ apart. The least direct gap is 3.47 eV, at a point near k = (0, 0, 1). Spin–orbit coupling, which is left out, may narrow this gap. In our tests on 266 insulators with bismuth, pooled over methods from PBE and r²SCAN to hybrids and G₀W₀, it took 0.45 eV off the gap in the median, and up to 1.7. r²SCAN+rVV10's own gap is 2.72 eV, from a point near k = (0.09, 0.11, 0.76) to a point near k = (0, 0, 1), and its least direct gap is 2.74 eV. Here k is in the reciprocal axes of the conventional cell."]}, "run_times": {"this_calculation": ["B3LYP single point with band energies (8 atoms, 3×3×3 k-mesh, bands at 6 k-points): 26 s on 16 vCPUs (AMD EPYC)."]}}